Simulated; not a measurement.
{"formula": "CuGaTeSe", "space_group": "I2_12_12_1", "property": "Seebeck coefficient against doping and temperature", "of": {"carriers": "holes"}, "method": {"name": "Boltzmann equation at a constant relaxation time, on r²SCAN's bands with spin–orbit coupling and without rVV10", "program": "The DFT code and BoltzTraP2 26.3.1", "known_error": "In our tests on 18 doped crystals with gaps under 1 eV in r²SCAN, it missed 76 measured coefficients by 24 μV/K in the median, and nine in ten by under 100."}, "notes": ["BoltzTraP2 interpolated the bands from 208 k-points that symmetry leaves distinct, and misses further points near the edges by about 1 meV.", "The undoped values hang on the gap, and the coefficient above all on the assumption that electrons and holes have the same relaxation time. At 300 K they hold only for a perfect crystal, since a real one's defects can outnumber so few carriers.", "Each mass is that of one parabolic band with as many holes and the same conductivity or Seebeck coefficient. Those are of the holes alone, and count the undoped crystal's own among them.", "The values without an axis are for grains of all orientations side by side.", "While one sign of carrier conducts, the coefficient depends on how the relaxation time changes with energy, and not on its length. The second set of values has scattering in proportion to the density of states, which in doped crystals missed measurements by more, nearly always falling short, and sometimes had the wrong sign.", "Doping only moves the Fermi level in the static crystal's bands, which is crude at 10²¹ per cm³. Phonon drag and polarons are left out, and whether the crystal can be so doped or so heated isn't calculated.", "The remaining notes are on the crystal's structure and ground state.", "r²SCAN+rVV10 puts Cu's and Ag's filled d levels too high, so such a compound's gap is typically 0.6 to 1.1 eV too narrow, and can close.", "With spin–orbit coupling a gap in r²SCAN+rVV10 is usually too narrow, so it needn't be nearer the real one than the gap without."], "caution": "Some of these results are doubtful; see the notes after them.", "values": {"net_doping_per_cm3": [1e+18, 1e+19, 1e+20, 1e+21], "seebeck_coefficient_microvolt_per_K": {"300 K": [458, 269, 114, 48], "600 K": [502, 382, 204, 94], "900 K": [-79, 396, 272, 131]}, "seebeck_coefficient_with_scattering_by_density_of_states_microvolt_per_K": {"300 K": [346, 175, 60, 8], "600 K": [-208, 265, 119, 21], "900 K": [-276, -175, 153, 41]}, "seebeck_coefficient_by_axis_microvolt_per_K": {"a": {"300 K": [447, 262, 115, 48], "600 K": [500, 381, 204, 96], "900 K": [-80, 396, 274, 134]}, "b": {"300 K": [465, 273, 115, 52], "600 K": [507, 385, 207, 100], "900 K": [-76, 402, 278, 136]}, "c": {"300 K": [465, 273, 113, 42], "600 K": [500, 380, 199, 84], "900 K": [-81, 388, 264, 121]}}, "conductivity_over_relaxation_time_1e18_per_ohm_m_s": {"300 K": [0.05, 0.49, 4.5, 34], "600 K": [0.047, 0.43, 4.1, 33], "900 K": [0.21, 0.41, 3.7, 31]}, "conductivity_over_relaxation_time_by_axis_1e18_per_ohm_m_s": {"a": {"300 K": [0.054, 0.51, 4.6, 35], "600 K": [0.048, 0.45, 4.2, 34], "900 K": [0.22, 0.43, 3.8, 32]}, "b": {"300 K": [0.046, 0.46, 4.2, 34], "600 K": [0.044, 0.41, 3.9, 33], "900 K": [0.2, 0.4, 3.6, 31]}, "c": {"300 K": [0.051, 0.5, 4.7, 33], "600 K": [0.048, 0.44, 4.2, 31], "900 K": [0.22, 0.41, 3.7, 29]}}, "undoped_seebeck_coefficient_microvolt_per_K": {"300 K": -582, "600 K": -284, "900 K": -195}, "undoped_seebeck_coefficient_with_scattering_by_density_of_states_microvolt_per_K": {"300 K": -779, "600 K": -382, "900 K": -249}, "undoped_seebeck_coefficient_by_axis_microvolt_per_K": {"a": {"300 K": -575, "600 K": -286, "900 K": -196}, "b": {"300 K": -584, "600 K": -283, "900 K": -195}, "c": {"300 K": -587, "600 K": -284, "900 K": -194}}, "undoped_conductivity_over_relaxation_time_1e18_per_ohm_m_s": {"300 K": 0.00011, "600 K": 0.031, "900 K": 0.26}, "undoped_conductivity_over_relaxation_time_by_axis_1e18_per_ohm_m_s": {"a": {"300 K": 0.00012, "600 K": 0.033, "900 K": 0.27}, "b": {"300 K": 0.00011, "600 K": 0.029, "900 K": 0.25}, "c": {"300 K": 0.00012, "600 K": 0.032, "900 K": 0.26}}, "undoped_carriers_of_each_sign_per_cm3": {"300 K": 310000000000000.0, "600 K": 1.1e+17, "900 K": 1.2e+18}, "fermi_level_below_the_valence_band_top_eV": {"300 K": [-0.06, 0.0, 0.1, 0.31], "600 K": [-0.2, -0.08, 0.06, 0.29], "900 K": [-0.32, -0.19, 0.0, 0.26]}, "conductivity_mass_in_electron_masses": {"300 K": [0.56, 0.57, 0.63, 0.84], "600 K": [0.65, 0.65, 0.69, 0.86], "900 K": [0.73, 0.74, 0.76, 0.92]}, "seebeck_mass_in_electron_masses": {"300 K": [0.76, 0.8, 0.91, 1.6], "600 K": [0.97, 0.98, 1.1, 1.7], "900 K": [1.2, 1.2, 1.3, 1.7]}, "highest_power_factor_over_relaxation_time_1e10_W_per_m_K2_s": {"300 K": 7.6, "600 K": 29, "900 K": 53}, "doping_at_that_power_factor_per_cm3": {"300 K": 1e+21, "600 K": 1e+21, "900 K": 1e+21}, "seebeck_coefficient_at_that_power_factor_microvolt_per_K": {"300 K": 48, "600 K": 94, "900 K": 131}, "with_a_coefficient_of_at_least_100_microvolt_per_K": {"highest_power_factor_over_relaxation_time_1e10_W_per_m_K2_s": {"300 K": 5.9, "600 K": 27}, "doping_at_that_power_factor_per_cm3": {"300 K": 1e+20, "600 K": 8e+20}, "seebeck_coefficient_at_that_power_factor_microvolt_per_K": {"300 K": 101, "600 K": 101}}, "gap_of_these_bands_eV": 0.46}, "structure": {"cell": {"a": 5.789, "b": 5.816, "c": 11.484}, "sites": [["Cu", "4c", 0, 0.25, 0.1121], ["Ga", "4c", 0, 0.25, 0.6184], ["Te", "4a", 0.7656, 0, 0.25], ["Se", "4b", 0.25, 0.0001, 0]], "relaxed_in": "r²SCAN+rVV10", "starting_structure": "a calculated one from the Materials Project"}, "ground_state": {"method": "r²SCAN+rVV10", "program": "dft", "energy_above_hull_meV_per_atom": 24, "magnetic_order": "none"}, "notes_on_the_results": {"notes": ["The undoped crystal's own electrons and holes change the coefficient by 10 μV/K or more up to 10¹⁸ per cm³ at 600 K and up to 10¹⁹ at 900 K, and the second set's often at heavier doping and lower temperature too. Those values, of which some even have their sign reversed, hang on the gap, and on giving electrons and holes the same relaxation time. r²SCAN usually makes a gap too narrow. HSE06 gives these bands a gap of 1.09 eV.", "The bands have a gap of 0.46 eV, against a gap of 0.58 eV without spin–orbit coupling.", "Within 0.3 eV of their top, the valence bands have maxima at Γ (one valley) and at Γ (one valley, 0.03 eV lower).", "The highest power factor is sought among the dopings of 10¹⁷ to 10²¹ per cm³ that give the coefficient the carriers' own sign, and leave the Fermi level within 0.5 eV of the gap. At 300, 600 and 900 K it is still rising at one of those limits. At 300 and 600 K its coefficient is under 100 μV/K in size, so the carriers' own conduction of heat would leave a poor thermoelectric."]}, "run_times": {"this_property": ["r²SCAN single point, 2 runs (8 atoms): 10 s (48 k-points) and 18 s (200 k-points) on 4 vCPUs (AMD EPYC).", "r²SCAN single point with band energies, 2 runs (8 atoms, 128 k-points): 15 s (bands at 4 k-points) and 35 s (bands at 115 k-points) on 4 vCPUs (AMD EPYC).", "r²SCAN+SOC single point with band energies, 4 runs (8 atoms, 96 k-points): from 16 s (bands at 25 k-points) to 38 s (bands at 107 k-points) on 16 vCPUs (AMD EPYC), summing to 1.7 min.", "BoltzTraP2, band interpolation and Boltzmann transport (8 atoms, 12 bands, 208 irreducible k-points): 14 s on 4 vCPUs (AMD EPYC).", "BoltzTraP2, band interpolation and search for valleys (8 atoms, 12 bands, 208 irreducible k-points): 11 s on 4 vCPUs (AMD EPYC).", "Together these used 34 vCPU-minutes."]}}